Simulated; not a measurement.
{"material": "amorphous Sn₄₇Ge₃₀In₂₃ oxide", "family": "amorphous oxide semiconductors", "design": {"base": "Sn", "second": "Ge", "second_percent": 30, "third": "In", "third_percent": 23, "fourth": null, "fourth_percent": 0}, "nominal_atomic_percent": {"Ge": 10.4, "In": 7.97, "O": 65.34, "Sn": 16.29}, "method": "One cell of this glass, which learned potentials quenched from the melt and DFT then relaxed. One cell's values scatter about the glass's. Springs kept the hot anions from pairing. So fast a quench leaves more disorder than a real glass has, and the composition may really crystallise or unmix. VASP then calculated the cells in r²SCAN+rVV10 at one k-point, without spin. A cell counts as relaxed if no force is over 0.15 eV/Å. A learned potential proposes how the ions follow a strain or a field, and directions in which it slides are pinned. That can leave one cell's modulus a fifth too high. The moduli are Voigt's averages, an upper bound. Neighbours are counted within 1.32 times the cation's usual distance to its three nearest anions, and their means are over the cations. The mean bond length averages each kind of bond's median. The formation energy is from the elements' crystals and molecules, whose runs had their own cutoff and k-meshes, with no correction. The electrons' responses are plain r²SCAN's. The spectrum is of independent electrons on a finer mesh, with the empty bands raised by HSE06's shift. Tauc's line is fitted where α is 30,000 to 200,000 per cm, and no gap is given where it ends well below the cells' lowest transitions. The index is at 633 nm, from ε∞ in a finite field, with that spectrum's dispersion.", "check_against_measurements": {"summary": "Against measurements on dense films and bulk glasses of oxides and oxynitrides, this method's mean error, and its root-mean-square error in a change, were: density 1% low and 5% (45 cases); Young's modulus 18% low and 21% (29 cases); index 1% high and 3% (34 cases); dielectric constant κ 3% low and 37% (76 cases); Tauc gap 13% low and 23% (31 cases, and 1 with no value). Over amorphous materials of all sorts, they were 1% high and 2% for 50 bond lengths, and 1% high and 13% for 53 coordination numbers. No formation energy or thermal conductivity was compared.", "properties": {"density": {"bar": "met", "least_change_taken_as_resolved": "12%"}, "Young's modulus": {"bar": "missed, with an error in a change of 21% (23% among films), against a bar of 11% and 64% for predicting no change", "least_change_taken_as_resolved": "26%"}, "refractive index": {"bar": "missed, with an error in a change of 4.1% among films, against a bar of 3.5% and 19% for predicting no change", "least_change_taken_as_resolved": "7%"}, "dielectric constant κ": {"bar": "missed, with an error in a change of 37% (45% among films), against a bar of 15% and 90% for predicting no change", "least_change_taken_as_resolved": "57%"}, "mean bond length": {"bar": "missed, with an error in a change of 2.7% among films, against a bar of 2% and 22% for predicting no change", "least_change_taken_as_resolved": "4%"}, "mean coordination number": {"bar": "missed, with an error in a change of 13% (15% among films), against a bar of 10% and 69% for predicting no change", "least_change_taken_as_resolved": "17%"}}}, "atoms_in_the_cell": {"Ge": 11, "In": 8, "O": 66, "Sn": 16}, "density_g_per_cm3": 6.031, "youngs_modulus_gpa": 96.14, "mean_coordination": 5.343, "mean_bond_length_angstrom": 2.014, "formation_energy_ev_per_atom": -1.75, "bulk_modulus_gpa": 91.112, "shear_modulus_gpa": 36.303, "failures": [], "structure_from_the_learned_potential": {"cubic_cell_side_angstrom": 10.937, "positions_angstrom": {"Ge": [[2.473, 9.34, 7.244], [0.791, 4.324, 4.251], [6.396, 0.34, 2.012], [8.298, 10.898, 10.079], [7.134, 6.216, 2.808], [3.49, 4.965, 4.628], [4.438, 7.502, 1.333], [9.735, 3.237, 7.961], [9.732, 10.171, 5.152], [10.373, 3.955, 0.165], [4.846, 1.564, 10.537]], "In": [[5.534, 9.58, 9.413], [10.17, 6.903, 3.612], [9.62, 1.825, 2.893], [1.947, 5.079, 1.56], [1.904, 3.875, 7.526], [6.623, 6.42, 10.163], [5.706, 7.127, 5.701], [10.877, 6.41, 9.076]], "O": [[6.089, 6.864, 1.199], [0.363, 1.124, 1.656], [9.232, 8.785, 4.072], [6.865, 4.539, 2.176], [5.007, 4.029, 4.556], [8.23, 5.87, 4.236], [8.15, 0.115, 5.081], [6.815, 5.707, 6.892], [7.924, 2.583, 4.286], [10.014, 4.997, 7.89], [7.907, 4.88, 10.234], [10.557, 5.378, 5.145], [1.116, 3.426, 0.482], [10.335, 9.196, 1.2], [3.718, 8.507, 8.188], [0.344, 0.246, 5.939], [1.686, 10.273, 0.364], [3.098, 2.29, 5.687], [5.777, 6.844, 3.67], [2.996, 10.913, 6.672], [0.999, 8.287, 3.197], [1.917, 5.631, 8.605], [3.407, 1.903, 0.495], [7.772, 9.549, 0.162], [10.459, 0.021, 3.69], [3.713, 8.708, 2.29], [3.766, 3.24, 8.078], [1.887, 8.408, 5.909], [6.718, 7.901, 8.802], [6.974, 8.726, 6.108], [0.3, 2.67, 7.161], [9.064, 1.479, 7.729], [1.97, 4.675, 5.592], [5.611, 3.095, 10.197], [2.495, 3.998, 3.315], [8.516, 7.161, 2.074], [6.017, 2.772, 7.047], [8.222, 0.386, 2.067], [9.647, 9.867, 6.921], [5.663, 0.849, 3.603], [4.641, 0.592, 9.014], [10.068, 10.894, 9.764], [6.571, 9.557, 2.799], [9.729, 8.145, 9.315], [8.527, 3.551, 6.64], [1.435, 7.633, 10.122], [5.494, 0.067, 0.46], [3.112, 6.443, 3.746], [6.26, 2.174, 1.643], [0.321, 2.593, 4.204], [7.441, 10.354, 8.617], [4.553, 8.922, 5.102], [4.871, 5.756, 9.129], [10.73, 5.628, 0.084], [7.7, 1.519, 10.381], [1.431, 1.439, 9.07], [9.943, 2.985, 9.706], [9.326, 7.251, 6.76], [4.486, 8.187, 10.596], [3.379, 6.174, 0.64], [0.277, 5.237, 2.761], [9.212, 3.282, 1.345], [2.326, 10.659, 3.63], [4.193, 5.715, 6.241], [5.92, 0.481, 6.313], [1.107, 9.743, 8.339]], "Sn": [[0.27, 9.226, 10.231], [0.012, 0.539, 7.907], [6.19, 10.093, 4.812], [7.352, 3.296, 0.31], [3.222, 6.926, 9.491], [1.737, 1.152, 4.882], [0.847, 10.135, 2.296], [1.554, 1.428, 0.081], [2.84, 8.421, 4.114], [8.3, 8.607, 7.744], [7.625, 1.746, 6.237], [8.487, 9.2, 2.04], [6.198, 3.036, 3.43], [4.325, 1.466, 7.133], [5.271, 4.56, 7.562], [8.766, 5.491, 6.163]]}}, "structure_relaxed_by_dft": {"cubic_cell_side_angstrom": 10.876, "positions_angstrom": {"Ge": [[2.526, 9.269, 7.234], [0.656, 4.318, 4.172], [6.307, 0.308, 2.013], [8.28, 10.836, 10.004], [7.024, 6.178, 2.63], [3.353, 4.841, 4.676], [4.62, 7.443, 1.543], [9.846, 3.122, 7.853], [9.708, 10.105, 5.103], [10.293, 4.016, 0.065], [4.776, 1.59, 10.514]], "In": [[5.486, 9.546, 9.444], [10.345, 6.993, 3.355], [9.52, 1.845, 2.833], [2.214, 4.884, 1.624], [1.777, 4.008, 7.562], [6.73, 6.342, 9.955], [5.714, 6.91, 5.45], [10.809, 6.453, 8.889]], "O": [[6.311, 6.884, 1.017], [0.368, 1.251, 1.641], [9.214, 8.681, 4.085], [6.869, 4.469, 2.119], [4.985, 4.163, 4.381], [7.431, 5.938, 4.431], [8.11, 0.114, 5.098], [6.706, 5.671, 6.984], [7.84, 2.626, 4.334], [10.605, 4.735, 7.743], [7.871, 4.7, 9.937], [10.128, 5.367, 4.776], [1.145, 3.563, 0.344], [10.315, 9.162, 1.276], [3.75, 8.538, 8.268], [0.369, 0.11, 5.834], [1.691, 10.296, 0.384], [3.189, 2.351, 5.594], [5.449, 6.83, 3.204], [2.934, 0.015, 6.649], [1.049, 8.365, 3.215], [2.016, 5.828, 8.54], [3.354, 1.987, 0.555], [7.742, 9.5, 0.179], [10.31, 0.019, 3.58], [3.677, 8.702, 2.31], [3.633, 3.242, 8.068], [1.961, 8.309, 5.905], [6.643, 7.908, 8.731], [7.032, 8.526, 5.986], [0.442, 2.418, 7.015], [9.068, 1.409, 7.615], [1.736, 4.707, 5.568], [5.545, 3.116, 10.122], [2.433, 3.79, 3.39], [8.547, 7.077, 2.19], [5.941, 2.792, 6.995], [8.128, 0.401, 2.07], [9.64, 9.667, 6.852], [5.621, 0.824, 3.627], [4.594, 0.625, 8.99], [10.055, 10.853, 9.727], [6.539, 9.46, 2.811], [9.668, 8.175, 9.313], [8.523, 3.583, 6.717], [1.423, 7.568, 10.29], [5.398, 0.059, 0.472], [2.951, 6.318, 3.763], [6.175, 2.148, 1.622], [0.167, 2.604, 4.216], [7.405, 10.317, 8.547], [4.596, 8.768, 5.106], [4.84, 5.754, 9.181], [10.347, 5.704, 10.788], [7.635, 1.502, 10.309], [1.503, 1.34, 8.992], [9.968, 2.887, 9.612], [9.249, 6.89, 7.141], [4.499, 8.205, 10.71], [3.558, 6.113, 0.784], [0.413, 5.243, 2.622], [9.165, 3.296, 1.281], [2.331, 10.764, 3.638], [4.127, 5.609, 6.2], [5.867, 0.453, 6.336], [1.116, 9.581, 8.305]], "Sn": [[0.295, 9.169, 10.252], [0.071, 0.426, 7.832], [6.197, 10.003, 4.852], [7.301, 3.271, 0.275], [3.245, 6.976, 9.643], [1.704, 1.271, 4.921], [0.913, 10.211, 2.302], [1.513, 1.508, 0.041], [2.871, 8.328, 4.105], [8.241, 8.54, 7.712], [7.56, 1.747, 6.256], [8.459, 9.168, 2.06], [6.122, 2.985, 3.417], [4.26, 1.484, 7.132], [5.163, 4.542, 7.643], [8.539, 5.451, 6.036]]}}, "run_times": ["melt and quench on the learned potential PET-MAD-S 1.6 (with VASP's single points, to correct its pressure), 6 runs (98 to 101 atoms): 2,510 to 3,528 s each on 16 vCPUs (AMD EPYC, Intel Xeon).", "r²SCAN+rVV10 relaxation in VASP, 6 runs (98 to 101 atoms): 589 to 3,687 s each on 16 vCPUs (AMD EPYC, Intel Xeon).", "r²SCAN response to a field in VASP, 4 runs (98 to 101 atoms): 2,285 to 3,463 s each on 16 vCPUs (AMD EPYC).", "r²SCAN+rVV10 force constants in VASP, 4 runs (98 to 101 atoms): 1,171 to 2,639 s each on 16 vCPUs (AMD EPYC, Intel Xeon).", "r²SCAN+rVV10 elastic constants in VASP, 6 runs (98 to 101 atoms): 1,391 to 2,856 s each on 16 vCPUs (AMD EPYC, Intel Xeon).", "HSE06 levels in VASP, 4 runs (98 to 101 atoms): 187 to 343 s each on 16 vCPUs (AMD EPYC, Intel Xeon).", "r²SCAN optical spectrum in VASP, 4 runs (98 to 101 atoms): 1,109 to 1,822 s each on 16 vCPUs (AMD EPYC)."]}